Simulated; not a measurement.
{"material": "F-43m NiMnSb(100) on Fm-3m PaAs(100)", "family": "joints between two conductors", "design": {"substrate": "PaAs", "film": "NiMnSb", "fit": 1}, "method": "One abrupt interface between two stoichiometric slabs in vacuum, at 0 K, with the film strained to the substrate. Indices are on the axes of each space group's standard setting. Each crystal was relaxed beforehand in r²SCAN+rVV10 in VASP. The learned potential PET-MAD ranked its faces and endings, and with D3 chose the arrangement, and but for magnetic metals and some other magnets set the film's thinning and inner displacements and each slab's far face, which DFT holds as they are. r²SCAN+rVV10 in our DFT code (PAW, 480 eV, dipole correction) relaxed up to 6 Å on each side of the interface, and the same atoms of each slab alone, for up to three pairs of endings. The values are those of the pair with the highest work of separation less the cost of its two cuts, which is the potential's less what the bare slabs gain in DFT.", "check_against_measurements": {"summary": "The works were compared with published values for 30 pairs. The 6 pairs of solid elements, whose values rest on estimated surface energies, were 0.27 J/m² off (root mean square), but the 24 of a metal on a carbide, nitride or boride, mostly measured as liquid drops and then raised by 28% (the median by which the solid metals' calculated surface energies exceed their liquids' measured surface tensions), were 1.3 J/m² too high on average, and their differences hardly beat predicting none (1.15 against 1.26 J/m²). The work functions of 41 faces, nearly all of elements, were 0.31 eV off, and 0.11 eV too low on average. Works between other compounds, and the distance, are unchecked. About a fifth of the library was added after this comparison: most of its magnets, ordered alloys and semimetals, every crystal of over 24 atoms, and those with Pr, Nd or a noble gas.", "properties": {"work of separation": {"bar": "missed, with an error in a change of 1.18 J/m², against a bar of 0.45 and 1.44 for predicting no change", "least_change_taken_as_resolved": "1.45 J/m²"}, "contact potential": {"bar": "missed, with an error in a change of 0.41 eV, against a bar of 0.30 and 0.82 for predicting no change", "least_change_taken_as_resolved": "0.45 eV"}}}, "warnings": ["r²SCAN often makes a magnetic metal's moments too large, as it may NiMnSb's.", "Nothing tests how far the two crystals would react in time, or whether this interface could be grown. Other faces, endings or oxygen contents can give very different values."], "substrate": {"formula": "PaAs", "space_group": "Fm-3m", "lattice_lengths_A": [5.767, 5.767, 5.767], "face": "(100)", "cells_in_the_ending": 1, "outer_planes_before_relaxing": "PaAs, PaAs at 2.9 Å", "on_the_relaxed_bare_face": "each element's outermost atom lies at a depth of 0.0 Å for As and 0.4 Å for Pa", "bare_work_function_eV": 3.31}, "film": {"formula": "NiMnSb", "space_group": "F-43m", "lattice_lengths_A": [5.867, 5.867, 5.867], "face": "(100)", "cells_in_the_ending": 1, "outer_planes_before_relaxing": "Ni, MnSb at 1.5 Å, Ni at 2.9 Å", "on_the_relaxed_bare_face": "each element's outermost atom lies at a depth of 0.0 Å for Ni, 1.3 Å for Sb and 1.4 Å for Mn", "note": "The lattice lengths are the unstrained crystal's, and the bare levels the strained film's.", "bare_work_function_eV": 3.84}, "fit": "1 cell of NiMnSb(100) on 1 of PaAs(100), with [01-1] along [011], in 16.6 Å² and 20 atoms; the film is strained by −1.7% and −1.7% in the plane and +1.9% along its normal", "values": {"work_of_separation_J_per_m2": 3.29, "shortest_distance_across_A": 2.46, "contact_potential_eV": 0.53}, "standard_errors": {}, "definitions": {"work_of_separation_J_per_m2": "The energy to part the interface into two relaxed slabs, with the film still strained.", "shortest_distance_across_A": "The shortest distance between an atom of the substrate and one of the film.", "contact_potential_eV": "The film's work function less the substrate's, on the bare faces that join."}, "search": ["the learned potential PET-MAD, with D3's dispersion, relaxed 32 placings of 2 pairs of endings, and has a work of separation of 3.75 J/m² for this one", "PaAs ends, before relaxing and in one cell of its face, in PaAs, PaAs at 2.9 Å", "NiMnSb ends, before relaxing and in one cell of its face, in Ni, MnSb at 1.5 Å, Ni at 2.9 Å", "the potential has no spin, and was given Ti in place of Mn", "in the search, magnetic NiMnSb kept its bulk's structure throughout"], "other_endings": ["in the same DFT with NiMnSb ending in MnSb, Ni at 1.5 Å, MnSb at 2.9 Å, which ranks 1.55 J/m² behind: contact potential +1.02 eV and work of separation 1.78 J/m², with a bare work function of 4.33 eV for NiMnSb and Mn–As nearest across (its joined cell's furthest atom, of Pa, moved 0.12 Å)"], "bonding": "shortest distance across 2.46 Å (Ni–As, the film's atom first); contacts within 1.17 times their covalent radii and 0.7 Å of both atoms' shortest: Ni–As 12.0 per nm² at 2.46–2.47 Å, Ni–Pa 12.0 per nm² at 2.69–2.70 Å, Mn–As 6.0 per nm² at 2.88 Å, Sb–Pa 6.0 per nm² at 3.32 Å", "magnetism": ["bulk NiMnSb is ferromagnetic, with 3.9 µB on Mn and 4.0 µB for each formula unit, which came lowest from 9 collinear starts in VASP's r²SCAN before it was relaxed, by 77 meV for each magnetic atom; longer and non-collinear orders weren't tried, and the real crystal's may differ", "in our DFT code's spheres, which differ from VASP's, its magnetic atoms nearest the interface have 3.9 µB on Mn, against 3.9 µB on Mn at the bare face; inside the slab they have 3.8 µB on Mn", "with spins started as in the bulk, the joined cell has 17.1 µB, and its parts 17.0"], "moments_of_the_structures_atoms_bohr_magnetons": [0.01, -0.0, -0.02, -0.0, 0.09, -0.0, 0.22, -0.0, 4.06, -0.09, 0.16, 3.82, -0.06, 0.21, 3.82, -0.06, 0.23, 3.91, -0.03, 0.17], "structure": {"cell_A": [[4.078, 0.0, 0.0], [0.0, 4.078, 0.0], [0.0, 0.0, 34.56]], "symbols": "Pa As Pa As Pa As Pa As Mn Sb Ni Mn Sb Ni Mn Sb Ni Mn Sb Ni", "substrate_atoms": 8, "positions_from_the_learned_potential_A": [[2.05, 2.02, 7.22], [0.0, 4.05, 6.85], [0.01, 4.08, 9.85], [2.05, 2.04, 9.96], [2.04, 2.04, 12.85], [4.08, 0.01, 12.65], [4.06, 4.07, 15.43], [2.02, 2.03, 15.88], [4.05, 4.06, 27.71], [2.01, 2.02, 27.71], [2.01, 4.06, 26.22], [2.01, 2.02, 24.72], [4.05, 4.06, 24.72], [4.05, 2.02, 23.23], [4.05, 4.06, 21.74], [2.01, 2.02, 21.74], [2.01, 4.06, 20.24], [2.01, 2.02, 18.75], [4.05, 4.06, 18.75], [4.05, 2.02, 17.25]], "relaxed_positions_A": [[2.05, 2.02, 7.22], [0.0, 4.05, 6.85], [0.01, 4.08, 9.85], [2.05, 2.04, 9.96], [2.04, 2.04, 12.83], [4.08, 0.0, 12.67], [4.06, 4.07, 15.5], [2.02, 2.03, 15.88], [4.05, 4.06, 27.73], [2.02, 2.02, 27.73], [2.02, 4.06, 26.23], [2.02, 2.02, 24.74], [4.05, 4.06, 24.74], [4.05, 2.02, 23.24], [4.05, 4.06, 21.75], [2.02, 2.02, 21.78], [2.02, 4.06, 20.28], [2.02, 2.02, 18.76], [4.05, 4.06, 18.81], [4.06, 2.03, 17.26]], "largest_force_eV_per_A": 0.041}, "run_times": ["structure search with the learned potential PET-MAD and D3 (20 atoms): 91 s on 16 vCPUs (AMD EPYC).", "r²SCAN+rVV10 relaxation of a slab in our DFT code, 3 runs (8 to 20 atoms): 76 to 1,031 s each on 16 vCPUs (Intel Xeon).", "r²SCAN+rVV10 single point of a slab in our DFT code, 3 runs (8 to 20 atoms): 42 to 488 s each on 16 vCPUs (Intel Xeon).", "r²SCAN+rVV10 relaxation of a slab in our DFT code, 2 runs (12 atoms): 32 to 45 s each on 16 vCPUs (Intel Xeon).", "r²SCAN+rVV10 single point of a slab in our DFT code, 2 runs (12 atoms): 37 to 44 s each on 16 vCPUs (Intel Xeon)."]}